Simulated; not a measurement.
{"material": "amorphous SiO₂/largely crystalline HfO₂ with an oxide layer of 50% Dy and 50% Hg", "family": "dipole layers between amorphous silica and largely crystalline hafnia", "design": {"dopant": "Hg", "codopant": "Dy", "share": 50}, "added_cations_1e14_per_cm2": {"Dy": 3.63, "Hg": 3.63}, "method": "Learned potentials made this structure. NEP89 quenched the two films, and PET-MAD relaxed them, and then, with every mass set to 25 u, melted the middle of the stack at 5000 K, held it at 3200 K for 4.5 ps, cooled it to 1400 K in 9 ps and then to 100 K, and relaxed it. r²SCAN in our DFT code at 500 eV (PAW, Γ point, dipole correction) then relaxed it for up to 12 steps, towards 0.12 eV/Å. Atoms tagged 0 stayed where the potentials put them, and those tagged 2 moved as one body. The undoped stacks' and crystalline oxides' values were calculated beforehand in our DFT code, with the same PAW files. A threshold shift is the vacuum step of a blank, which is the same stack with a layer of HfO₂, less this stack's. The learned potential is poor for open 4f shells, so it melted Y in place of Dy, and only the DFT relaxation tells the two apart. There Dy is trivalent, with its 4f electrons held in the core, so their levels are left out of the gap.", "check_against_measurements": "This method missed its check: for six elements, differences between mean shifts were 0.32 V off, where 0.25 was allowed and predicting no change gives 0.44. That supports a large change's direction, and not its size. The other quantities are unchecked. Measured with Dy alone, in other stacks: about −0.25 V from a 1 nm cap, of which an unknown share reached the interface (Van Elshocht et al., Journal of Vacuum Science and Technology B 27, 209, 2009). No measured shift was compared for Hg.", "limits": "There is no silicon channel, gate metal or fixed charge, and the layer was put at the interface by hand. The potentials have no explicit long-range electrostatics. PET-MAD's energies favour large dipoles more than r²SCAN's do, so it probably exaggerates differences between layers. The slab's free faces can set its gap. The melt's height is fixed by an assumed volume for each oxide, which the added thickness mostly repeats.", "note": "This is one small glass. Its step scatters from glass to glass by 0.6 to 1.2 V, depending on the layer, so only the mean of many is a prediction. A state's shares are as our DFT code divides it among the atoms, and another division would give other shares.", "caution": "Some of these results are doubtful; see the notes after them.", "zero_of_the_shifts": "The blank only adds HfO₂ to HfO₂, which should shift nothing, yet its vacuum step lies 0.26 ± 0.05 V from that of the stack with no layer, for an unknown cause. So the zero of these shifts is unsure by about that much, and those from the blank were mostly more negative than the measured ones.", "r2SCAN": {"vacuum_step_hafnia_less_silica_eV": -0.836, "slab_gap_eV": 1.574, "highest_filled_state_shares": {"O": 0.95, "Si": 0.0, "Hf": 0.04, "Hg": 0.0, "Dy": 0.0}, "lowest_empty_state_shares": {"O": 0.5, "Si": 0.03, "Hf": 0.01, "Hg": 0.44, "Dy": 0.01}, "threshold_shift_V": -0.132, "largest_force_left_eV_per_angstrom": 0.949, "dopants": {"Dy": {"effective_coordination_number": 4.73, "oxygen_bond_angstrom": 2.23, "share_of_its_oxygens_on_Si": 0.45, "share_of_its_oxygens_on_Hf": 0.6}, "Hg": {"effective_coordination_number": 2.41, "oxygen_bond_angstrom": 2.09, "share_of_its_oxygens_on_Si": 0.7, "share_of_its_oxygens_on_Hf": 0.5}}, "Si_O_Si_bridges": 39, "oxygens_on_one_Si": 18, "O_O_bonds": 0}, "structure_from_the_learned_potentials": {"cell_angstrom": [10.5, 10.5, 29.0], "elements": "O O O Si O O Si O O Si Si Si O O Si Si O Si O Si O Si Si Si O O Si O Si O O O Si Si O O Si O O Si O O Si O O O O O O O O O O Si O Si Si O O Si O O O O O O O O Si O O O O Hf Hf O O O O O O O O Hf Hf O O Hf O O O Hf O O O O Hf Hf O O O O Hf O Hf O O O Hf O Hf Hf O O O O O Hf Hf Hf O O O Hf Hf O O Hf O Hf O O O Hf O Hf O O O O Hf O Hf O O Hg Hg O Hg O O O Dy O O Dy Dy O Dy Hg O O", "tags": "011011110011110001000010000011011101011110111101000011001110011110001010212112212221211212111111112222111222212212111221122122111222221121122211111111111111111111", "positions_angstrom": [[9.99, 1.163, 5.239], [7.206, 1.265, 10.954], [8.321, 7.822, 13.798], [6.334, 0.602, 7.029], [10.213, 8.489, 9.198], [8.104, 7.694, 18.146], [7.955, 2.482, 17.072], [1.605, 1.23, 9.548], [8.33, 4.993, 7.731], [7.31, 4.896, 8.995], [0.165, 1.886, 9.158], [4.467, 8.767, 9.741], [1.346, 9.559, 17.559], [10.334, 3.196, 10.011], [10.016, 8.405, 7.619], [2.273, 7.023, 6.849], [2.165, 5.665, 5.951], [4.594, 7.058, 12.281], [5.89, 4.426, 8.315], [10.462, 2.546, 6.028], [2.137, 4.033, 8.02], [7.879, 7.685, 5.805], [4.341, 4.228, 11.472], [8.198, 4.75, 6.114], [9.816, 9.944, 7.118], [5.176, 10.099, 6.477], [4.969, 8.501, 6.699], [7.59, 0.715, 6.01], [7.001, 2.874, 11.121], [7.196, 6.143, 9.964], [8.616, 7.689, 7.243], [5.399, 3.072, 11.1], [0.128, 4.397, 11.074], [9.793, 9.738, 10.143], [2.608, 6.528, 8.374], [7.705, 3.55, 9.834], [9.007, 10.452, 5.794], [0.496, 3.548, 12.433], [3.747, 4.739, 10.051], [7.016, 10.42, 10.048], [0.609, 9.846, 11.105], [3.49, 7.952, 6.254], [6.748, 8.074, 14.29], [6.608, 9.579, 14.893], [9.595, 0.714, 9.503], [1.364, 4.329, 17.54], [8.546, 9.016, 5.042], [9.549, 5.467, 11.533], [6.987, 0.029, 8.394], [0.841, 7.789, 6.898], [8.214, 6.169, 5.272], [1.482, 3.083, 5.667], [4.338, 7.546, 10.767], [1.671, 8.08, 16.959], [6.249, 7.796, 5.961], [5.566, 3.624, 6.916], [2.448, 5.135, 9.206], [5.985, 7.805, 12.818], [2.824, 0.558, 11.825], [2.477, 4.132, 6.435], [10.492, 2.224, 7.611], [7.541, 3.67, 12.44], [5.582, 9.769, 10.378], [3.011, 9.507, 9.655], [3.32, 7.222, 13.181], [5.664, 2.043, 7.229], [4.088, 3.887, 6.288], [4.992, 8.235, 8.288], [2.075, 0.006, 10.556], [6.736, 4.058, 5.868], [1.287, 5.251, 10.312], [9.41, 3.754, 5.684], [3.576, 0.314, 21.944], [8.407, 0.37, 19.561], [2.164, 5.571, 22.429], [10.175, 9.989, 19.537], [0.629, 0.313, 14.383], [8.785, 2.072, 23.909], [8.786, 9.068, 23.91], [9.673, 5.468, 18.939], [1.049, 0.322, 22.144], [6.3, 3.823, 22.144], [0.727, 9.072, 23.956], [5.742, 10.429, 16.539], [10.08, 0.321, 23.536], [6.154, 6.898, 15.216], [6.413, 10.45, 18.642], [2.165, 9.071, 22.43], [5.355, 2.38, 19.854], [8.786, 5.573, 23.911], [2.249, 1.982, 20.351], [8.748, 3.88, 19.85], [7.87, 2.058, 20.417], [3.988, 0.29, 15.918], [7.171, 5.211, 20.285], [5.116, 6.48, 18.924], [6.388, 8.213, 18.933], [10.272, 5.208, 16.962], [8.828, 7.316, 21.952], [3.535, 9.069, 23.902], [8.828, 0.317, 21.953], [0.726, 2.072, 23.957], [1.535, 0.396, 19.159], [4.87, 8.853, 20.196], [4.781, 6.495, 16.66], [6.301, 0.324, 22.144], [3.575, 3.818, 21.946], [1.047, 3.821, 22.141], [4.828, 7.321, 23.531], [6.726, 1.77, 16.266], [7.416, 9.072, 22.437], [2.163, 2.072, 22.429], [7.429, 3.501, 18.272], [5.974, 2.072, 23.958], [2.204, 5.725, 20.286], [7.721, 9.043, 20.343], [8.958, 3.556, 16.281], [4.828, 0.32, 23.53], [10.08, 3.821, 23.535], [1.982, 0.337, 15.957], [3.53, 0.233, 18.703], [1.05, 7.32, 22.143], [6.301, 7.323, 22.146], [1.797, 3.838, 19.533], [4.828, 3.821, 23.53], [5.975, 5.571, 23.958], [8.756, 1.272, 17.791], [3.382, 7.48, 19.813], [2.103, 8.958, 20.265], [7.415, 2.072, 22.436], [3.533, 2.069, 23.9], [3.535, 5.572, 23.901], [0.728, 5.57, 23.956], [10.08, 7.32, 23.535], [5.375, 4.626, 17.08], [5.611, 4.239, 19.069], [3.577, 7.317, 21.945], [2.376, 2.208, 15.098], [3.61, 3.842, 18.714], [8.825, 3.82, 21.953], [7.415, 5.572, 22.438], [5.975, 9.074, 23.957], [4.795, 0.523, 20.049], [3.324, 5.593, 15.747], [5.201, 5.518, 12.11], [1.749, 6.267, 14.054], [9.409, 3.573, 14.0], [1.578, 1.545, 17.536], [9.849, 9.254, 14.109], [0.108, 5.396, 14.962], [3.286, 3.749, 12.538], [10.467, 2.964, 19.574], [3.256, 3.596, 16.534], [8.246, 9.448, 10.608], [0.379, 7.147, 17.314], [2.021, 2.104, 13.03], [7.602, 6.005, 12.023], [2.962, 7.445, 17.766], [9.65, 7.705, 19.506], [8.077, 1.154, 13.949], [5.438, 8.518, 17.184], [1.919, 8.531, 15.442]]}, "structure_after_r2SCAN": {"cell_angstrom": [10.5, 10.5, 29.0], "elements": "O O O Si O O Si O O Si Si Si O O Si Si O Si O Si O Si Si Si O O Si O Si O O O Si Si O O Si O O Si O O Si O O O O O O O O O O Si O Si Si O O Si O O O O O O O O Si O O O O Hf Hf O O O O O O O O Hf Hf O O Hf O O O Hf O O O O Hf Hf O O O O Hf O Hf O O O Hf O Hf Hf O O O O O Hf Hf Hf O O O Hf Hf O O Hf O Hf O O O Hf O Hf O O O O Hf O Hf O O Hg Hg O Hg O O O Dy O O Dy Dy O Dy Hg O O", "tags": "011011110011110001000010000011011101011110111101000011001110011110001010212112212221211212111111112222111222212212111221122122111222221121122211111111111111111111", "positions_angstrom": [[9.99, 1.163, 5.239], [7.126, 1.184, 10.845], [8.348, 8.11, 13.608], [6.334, 0.602, 7.029], [10.209, 8.466, 9.201], [8.499, 7.227, 18.191], [8.244, 2.461, 16.978], [1.609, 1.25, 9.589], [8.33, 4.993, 7.731], [7.31, 4.896, 8.995], [0.166, 1.873, 9.156], [4.413, 8.748, 9.71], [1.681, 9.716, 17.487], [10.322, 3.172, 10.026], [10.016, 8.405, 7.619], [2.273, 7.023, 6.849], [2.165, 5.665, 5.951], [4.636, 7.161, 12.262], [5.89, 4.426, 8.315], [10.462, 2.546, 6.028], [2.137, 4.033, 8.02], [7.879, 7.685, 5.805], [4.414, 4.342, 11.448], [8.198, 4.75, 6.114], [9.816, 9.944, 7.118], [5.176, 10.099, 6.477], [4.969, 8.501, 6.699], [7.59, 0.715, 6.01], [6.997, 2.755, 11.064], [7.228, 6.193, 9.918], [8.616, 7.689, 7.243], [5.441, 3.139, 11.128], [0.129, 4.36, 11.081], [9.791, 9.722, 10.134], [2.608, 6.528, 8.374], [7.729, 3.62, 9.926], [9.007, 10.452, 5.794], [0.568, 3.505, 12.428], [3.77, 4.81, 10.041], [6.983, 10.322, 10.008], [0.617, 9.829, 11.088], [3.49, 7.952, 6.254], [6.791, 8.261, 14.182], [6.622, 9.732, 14.882], [9.599, 0.699, 9.506], [1.376, 4.448, 17.39], [8.546, 9.016, 5.042], [9.47, 5.315, 11.61], [6.987, 0.029, 8.394], [0.841, 7.789, 6.898], [8.214, 6.169, 5.272], [1.482, 3.083, 5.667], [4.25, 7.539, 10.752], [1.917, 8.223, 16.932], [6.249, 7.796, 5.961], [5.566, 3.624, 6.916], [2.44, 5.14, 9.204], [6.008, 7.993, 12.707], [2.908, 0.466, 11.772], [2.477, 4.132, 6.435], [10.492, 2.224, 7.611], [7.685, 3.144, 12.517], [5.548, 9.703, 10.369], [2.967, 9.489, 9.568], [3.457, 7.339, 13.259], [5.664, 2.043, 7.229], [4.088, 3.887, 6.288], [4.992, 8.235, 8.288], [2.077, -0.03, 10.528], [6.736, 4.058, 5.868], [1.266, 5.236, 10.316], [9.41, 3.754, 5.684], [3.877, 0.321, 21.799], [8.765, 0.388, 19.455], [2.465, 5.578, 22.284], [10.527, 10.009, 19.423], [0.59, 0.56, 14.308], [9.085, 2.08, 23.764], [9.087, 9.075, 23.765], [10.266, 5.374, 19.239], [1.35, 0.329, 21.999], [6.601, 3.83, 21.999], [1.028, 9.079, 23.811], [5.707, 10.333, 16.662], [10.381, 0.328, 23.391], [6.305, 6.956, 15.016], [6.762, 10.398, 18.558], [2.466, 9.078, 22.285], [5.58, 2.359, 19.62], [9.086, 5.58, 23.766], [2.512, 2.071, 20.201], [9.0, 3.825, 19.764], [8.061, 2.039, 20.266], [4.068, 0.221, 15.74], [7.404, 5.172, 20.109], [5.361, 6.433, 18.762], [6.792, 8.049, 18.843], [10.329, 5.574, 17.104], [9.129, 7.323, 21.807], [3.836, 9.076, 23.757], [9.129, 0.324, 21.808], [1.027, 2.079, 23.812], [1.867, 0.482, 19.08], [5.258, 8.787, 20.045], [4.988, 6.434, 16.532], [6.602, 0.331, 21.999], [3.876, 3.825, 21.801], [1.348, 3.828, 21.996], [5.129, 7.328, 23.386], [6.934, 1.686, 16.206], [7.717, 9.079, 22.292], [2.464, 2.079, 22.284], [7.717, 3.514, 18.107], [6.275, 2.078, 23.812], [2.476, 5.789, 20.153], [8.133, 9.0, 20.158], [9.118, 3.549, 16.08], [5.128, 0.327, 23.385], [10.381, 3.828, 23.39], [2.081, 0.438, 15.818], [3.954, 0.231, 18.505], [1.35, 7.328, 21.998], [6.602, 7.33, 22.001], [1.846, 3.918, 19.397], [5.129, 3.828, 23.385], [6.276, 5.578, 23.813], [9.029, 1.218, 17.604], [3.69, 7.475, 19.683], [2.445, 9.001, 20.119], [7.716, 2.079, 22.291], [3.834, 2.076, 23.755], [3.836, 5.58, 23.756], [1.029, 5.577, 23.811], [10.381, 7.327, 23.39], [5.54, 4.535, 16.929], [5.781, 4.218, 18.938], [3.878, 7.324, 21.8], [2.515, 2.268, 14.927], [3.705, 3.97, 18.634], [9.126, 3.827, 21.808], [7.716, 5.579, 22.293], [6.275, 9.08, 23.812], [5.155, 0.472, 19.937], [3.481, 5.612, 15.661], [5.31, 5.621, 12.091], [1.829, 6.527, 14.158], [10.147, 3.682, 14.27], [1.958, 1.691, 17.429], [9.744, 9.633, 13.934], [0.143, 5.809, 15.123], [3.347, 3.853, 12.493], [10.629, 2.714, 19.432], [3.28, 3.628, 16.497], [8.242, 9.395, 10.584], [0.675, 7.328, 17.521], [2.191, 2.106, 12.875], [7.631, 6.295, 11.949], [3.27, 7.566, 17.594], [10.032, 7.725, 19.673], [7.04, 2.057, 14.123], [5.812, 8.412, 17.117], [1.883, 8.628, 15.369]]}, "notes_on_the_results": {"known_limit": "Where our DFT code holds a lanthanide's 4f shell in the core, it uses pslibrary's PAW files with an added f projector. That projector was set by agreement with VASP, so a repeat in VASP isn't wholly independent. "}, "run_times": ["melt and quench of 2 cells with the learned potential PET-MAD, 64 runs (162 atoms): 2,277 to 5,205 s each on 4 vCPUs (AMD EPYC, Intel Xeon).", "r²SCAN relaxation in our DFT code, 122 runs (162 atoms): 187 to 1,549 s each on 16 vCPUs (AMD EPYC, Intel Xeon).", "HSE06 single point in our DFT code, 3 runs (162 atoms): 560 to 1,473 s each on 16 vCPUs (AMD EPYC, Intel Xeon)."]}